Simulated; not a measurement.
{"formula": "C10H8Br2CdCl2N2", "space_group": "P2_1/c", "property": "band gap", "method": {"name": "HSE06, without phonons or spin–orbit coupling, but for the values that name the coupling", "program": "dft"}, "notes": ["Coordinates of k are in the reciprocal axes of the conventional cell."], "values": {"band_gap_eV": 4.17, "gap_type": "indirect", "valence_top_at": "Γ", "conduction_bottom_at": "zone-boundary point k = (0.5, 0, 0)", "least_direct_gap_eV": 4.47, "least_direct_gap_at": "Γ", "band_gap_with_spin_orbit_eV": 4.14}, "structure": {"cell": {"a": 3.867, "b": 14.541, "c": 11.764, "beta": 89.39}, "sites": [["N", "4e", 0.0118, 0.1604, 0.9532], ["H", "4e", -0.0017, 0.0808, 0.377], ["H", "4e", 0.2349, 0.6979, 0.2563], ["H", "4e", 0.2141, 0.636, 0.7017], ["H", "4e", 0.2411, 0.1971, 0.1045], ["Cd", "2a", 0, 0, 0], ["C", "4e", 0.0025, 0.1533, 0.398], ["C", "4e", 0.1251, 0.7189, 0.1761], ["C", "4e", 0.1153, 0.689, 0.646], ["C", "4e", 0.1363, 0.2227, 0.0255], ["C", "4e", 0.1358, 0.184, 0.5003], ["Br", "4e", 0.5033, 0.5306, 0.3358], ["Cl", "4e", 0.3006, 0.1074, 0.5983]], "relaxed_in": "r²SCAN+rVV10", "starting_structure": "a measured one from the Crystallography Open Database"}, "ground_state": {"method": "r²SCAN+rVV10", "program": "dft", "energy_above_hull_meV_per_atom": 297, "band_gap_eV": 3.3, "magnetic_order": "none"}, "notes_on_the_results": {"notes": ["The gap with spin–orbit coupling is HSE06's, less the 0.03 eV that the coupling takes from the gap in r²SCAN on this structure."], "on_the_method": {"known_error": "In our tests on ten ionic halides to which it gave 4 to 6 eV, HSE06 was 1.1 to 2.6 eV narrower than the measured band gap."}}, "run_times": {"this_property": ["HSE06 single point with band energies (50 atoms, 10 k-points, bands at 7 k-points): 25 s on 32 vCPUs (AMD EPYC).", "r²SCAN single point, 2 runs (50 atoms): 9 s (20 k-points) and 18 s (64 k-points) on 16 vCPUs (AMD EPYC).", "r²SCAN single point with band energies, 2 runs (50 atoms, 20 k-points): 11 s (bands at 14 k-points) and 32 s (bands at 86 k-points) on 16 vCPUs (AMD EPYC).", "r²SCAN+SOC single point with band energies (50 atoms, 20 k-points, with a search for the band edges over many further k-points): 30 s on 16 vCPUs (AMD EPYC).", "Together these used 40 vCPU-minutes.", "Of these, the runs added for a study of the band edges with spin–orbit coupling (methods run: r²SCAN, r²SCAN+SOC) used 27 vCPU-minutes.", "A calculation may also rest on runs that weren't added for it."]}}